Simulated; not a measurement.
{"formula": "Sc4Hf4Zr", "space_group": "C2/m", "property": "orbital make-up of the electronic states", "method": {"name": "r²SCAN, with Löwdin's projections of the states", "program": "our DFT code", "known_error": "In our tests on 61 crystals, our DFT code and VASP agreed within 0.05 eV on a centre and 1 point on a share nine times in ten, but another choice of orbitals often changes a share by 10 to 60% of itself, and typically moves a centre by 0.1 eV, or by 0.3 for an early metal's d and 0.7 for a metal's p."}, "notes": ["Our DFT code projects the states on free atoms' orbitals, made orthogonal by Löwdin's method, and our own script averages over energy, so counts and shares are approximate.", "A shell's centre is the mean energy of the middle 80% of its filled states, over all its element's atoms, and its marks are the means around their 10% and 90% points. Its count includes its share of the bonds, so a formally empty shell has one too.", "Energies are from the Fermi level, and states are counted down to −17 eV. A shell may have gaps between its marks, so its centre is a mean and needn't be a level. Weight in a distant band can pull a mark far out, and the centre too.", "Densities of states are of both spins, and are converged to about 5%, except beside narrow peaks and in dips. Those at the Fermi level are averaged over about 0.1 eV, so beside a steep edge they take in its tail.", "The rest of the states lies in shells that aren't named, such as most elements' outer s, or in no orbital, as between the atoms. Most metals' empty p shells aren't projected on, so their neighbours' counts and shares take in part of that weight.", "The d shell of Sc is wide enough to take in part of the neighbours' states, so its weight in the filled states and at the Fermi level can be too high.", "These states are calculated without spin–orbit coupling, which would split Hf 5d."], "values": {"filled_shells": {"Sc 3d": {"electrons_per_atom": 1.8, "centre_eV": -0.97, "lower_mark_eV": -2.4, "upper_mark_eV": -0.2}, "Hf 5d": {"electrons_per_atom": 3.1, "centre_eV": -1.26, "lower_mark_eV": -2.7, "upper_mark_eV": -0.2}, "Zr 4d": {"electrons_per_atom": 3.1, "centre_eV": -1.46, "lower_mark_eV": -2.8, "upper_mark_eV": -0.3}}, "states_at_the_fermi_level_per_eV_per_atom": 0.94, "mean_states_per_eV_per_atom_in_ranges_from_the_fermi_level": {"−1.5 to 0 eV": 1.22, "−0.3 to 0 eV": 1.46, "0 to 0.3 eV": 0.74, "0 to 1.5 eV": 1.18}, "shares_at_the_fermi_level_percent": {"Sc 3d": 39, "Hf 5d": 38, "Zr 4d": 8, "the rest": 15}, "states_at_the_fermi_level_per_eV_per_atom_of_its_element": {"Sc 3d": 0.82, "Hf 5d": 0.81, "Zr 4d": 0.66}}, "structure": {"cell": {"a": 15.48, "b": 3.204, "c": 8.636, "beta": 101.14}, "sites": [["Sc", "4i", 0.1515, 0, 0.5797], ["Sc", "4i", 0.1736, 0, 0.2349], ["Hf", "4i", 0.3355, 0, 0.083], ["Hf", "4i", 0.4905, 0, 0.6773], ["Zr", "2a", 0, 0, 0]], "relaxed_in": "r²SCAN", "starting_structure": "a calculated one from the Alexandria database"}, "ground_state": {"method": "r²SCAN", "program": "our DFT code", "energy_above_hull_meV_per_atom": 46, "magnetic_order": "none"}, "notes_on_the_results": {"notes": ["Within 1.5 eV of the Fermi level the density of states, per eV and atom and averaged over about 0.1 eV, is highest (1.81) at the upper end of that range. Within 1.5 eV of the Fermi level it is lowest (0.71) at +0.20 eV."]}, "run_times": {"this_property": ["Our DFT code, r²SCAN single point with density of states (9 atoms, 605 k-points, 3,528-point k-mesh for the density of states): 3.0 min on 16 vCPUs (Intel Xeon)."]}}